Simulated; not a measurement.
{"formula": "La4Al", "space_group": "I4/m", "property": "relaxed structure and formation energy", "method": {"name": "r²SCAN", "program": "dft", "known_error": "On alloys and other crystals with few anions or none in our tests, it missed measured formation enthalpies by 0.05 eV per atom and volumes by 1.5% on average. Its competing phases and elements may have used any of our builds. Put on one zero, their energies agreed within 0.13 meV per atom in nine of ten, but about one magnetic run in fifty ended in another state."}, "notes": ["A learned potential took the relaxation's first steps, and DFT finished it. No distortion of lower symmetry was looked for, except any that an order of spins or orbitals brings, so the crystal may be unstable against one.", "The hull is built from a list of measured and predicted phases of these elements, in the same method. Most of those were relaxed by a learned potential and then loosely by DFT, which in a few left the potential's cell as it was.", "The states at the Fermi level are averaged over about 0.1 eV.", "The formation energy is relative to double hcp La and fcc Al.", "Our list of phases has no other structure of this formula, so none was compared."], "structure": {"cell": {"a": 8.034, "c": 4.925}, "sites": [["La", "8h", 0.2055, 0.3815, 0], ["Al", "2a", 0, 0, 0]], "relaxed_in": "r²SCAN", "before_relaxation": {"source": "a guess, made by putting other elements into a known structure and scaling its cell", "space_group": "I4/m", "cell": {"a": 7.987, "c": 4.898}, "sites": [["La", "8h", 0.2008, 0.3847, 0], ["Al", "2a", 0, 0, 0]]}}, "values": {"formation_energy_eV_per_atom": -0.156, "energy_above_hull_meV_per_atom": 51, "cohesive_energy_eV_per_atom": 4.02, "band_gap_eV": 0.0, "states_at_fermi_level_per_eV_per_atom": 1.09, "unenhanced_sommerfeld_coefficient_mJ_per_K2_per_mol_of_atoms": 2.58, "density_g_per_cm3": 6.09, "volume_Å3_per_atom": 31.79, "magnetic_order": "none", "dimensions_of_bonding": 3, "is_polar": false, "nearest_neighbours_Å": {"La–La": 3.32, "La–Al": 3.48}, "neighbours": {"La": "9 La at 3.32 to 3.81 Å and 3 Al (1 at 3.48 and 2 at 3.55 Å) [cuboctahedron]", "Al": "12 La (4 at 3.48 and 8 at 3.55 Å) [cuboctahedron]"}, "lowest_mixture_of_other_formulas": [{"formula": "La3Al", "space_group": "P6_3/mmc", "share_of_atoms": 0.8, "formation_energy_eV_per_atom": -0.259, "structure_is_from": "the Materials Project"}, {"formula": "La", "share_of_atoms": 0.2}], "energy_above_that_mixture_meV_per_atom": 51}, "notes_on_the_results": {"notes": ["No lower state came from starting with parallel or opposed spins."]}, "run_times": {"relaxation_and_ground_state": ["The learned potential PET-MAD, first guess at the structure, which DFT may not use (5 atoms): 13 s on 4 vCPUs (Intel Xeon).", "r²SCAN single point, 14 runs: from 5 s (5 atoms, 180 k-points, light settings) to 21 s (5 atoms, 180 k-points, spin-polarised, light settings) on 4 vCPUs (AMD EPYC), summing to 3.0 min.", "r²SCAN single point, 2 runs (10 atoms, 90 k-points, spin-polarised, light settings): 10 to 12 s each on 16 vCPUs (AMD EPYC).", "r²SCAN relaxation (5 atoms, 256 k-points, 7 steps): 19 s on 4 vCPUs (AMD EPYC).", "r²SCAN single point with band energies (5 atoms, 320 k-points, bands at 194 k-points): 21 s on 4 vCPUs (AMD EPYC).", "Together these used 21 vCPU-minutes."]}}